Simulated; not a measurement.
{"material": "amorphous SiO₂/largely crystalline HfO₂ with an oxide layer of 75% Dy and 25% Gd", "family": "dipole layers between amorphous silica and largely crystalline hafnia", "design": {"dopant": "Gd", "codopant": "Dy", "share": 75}, "added_cations_1e14_per_cm2": {"Dy": 5.44, "Gd": 1.81}, "method": "Learned potentials made this structure. NEP89 quenched the two films, and PET-MAD relaxed them, and then, with every mass set to 25 u, melted the middle of the stack at 5000 K, held it at 3200 K for 4.5 ps, cooled it to 1400 K in 9 ps and then to 100 K, and relaxed it. r²SCAN in VASP at 420 eV (PAW, Γ point, dipole correction) then relaxed it for up to 12 steps, towards 0.12 eV/Å. Atoms tagged 0 stayed where the potentials put them, and those tagged 2 moved as one body. A threshold shift is the vacuum step of a blank, which is the same stack with a layer of HfO₂, less this stack's. The learned potential is poor for open 4f shells, so it melted Y in place of Dy, and only the DFT relaxation tells the two apart. There Dy is trivalent, with its 4f electrons held in the core, so their levels are left out of the gap. The learned potential is poor for open 4f shells, so it melted Y in place of Gd, and only the DFT relaxation tells the two apart. There Gd is trivalent, with its 4f electrons held in the core, so their levels are left out of the gap. Our DFT code has no PAW file of Eu, Gd or Yb with 4f in the core, so VASP calculated these cells. The undoped ones are our DFT code's.", "check_against_measurements": "This method missed its check: for six elements, differences between mean shifts were 0.32 V off, where 0.25 was allowed and predicting no change gives 0.44. That supports a large change's direction, and not its size. The other quantities are unchecked. Measured with Dy alone, in other stacks: about −0.25 V from a 1 nm cap, of which an unknown share reached the interface (Van Elshocht et al., Journal of Vacuum Science and Technology B 27, 209, 2009). Measured with Gd alone, in other stacks: about −0.35 V from a cap of unknown dose, though +0.11 V without the gate's silicon overlayer (Caraveo-Frescas et al., Applied Physics Letters, 2012).", "limits": "There is no silicon channel, gate metal or fixed charge, and the layer was put at the interface by hand. The potentials have no explicit long-range electrostatics. PET-MAD's energies favour large dipoles more than r²SCAN's do, so it probably exaggerates differences between layers. The slab's free faces can set its gap. The melt's height is fixed by an assumed volume for each oxide, which the added thickness mostly repeats.", "note": "This is one small glass. Its step scatters from glass to glass by 0.6 to 1.2 V, depending on the layer, so only the mean of many is a prediction. A state's shares are of its weight inside VASP's PAW spheres, and another division would give other shares.", "caution": "Some of these results are doubtful; see the notes after them.", "zero_of_the_shifts": "The blank only adds HfO₂ to HfO₂, which should shift nothing, yet its vacuum step lies 0.26 ± 0.05 V from that of the stack with no layer, for an unknown cause. So the zero of these shifts is unsure by about that much, and those from the blank were mostly more negative than the measured ones.", "threshold_shift_of_all_cells_V": {"mean": -0.451, "standard_error": 0.075, "cells": 128, "mean_from_the_stack_with_no_layer": -0.186}, "r2SCAN": {"vacuum_step_hafnia_less_silica_eV": -0.069, "slab_gap_eV": 3.814, "highest_filled_state_shares": {"Si": 0.0, "O": 0.93, "Hf": 0.07, "Gd": 0.0, "Dy": 0.0}, "lowest_empty_state_shares": {"Si": 0.05, "O": 0.22, "Hf": 0.29, "Gd": 0.13, "Dy": 0.31}, "threshold_shift_V": -1.558, "largest_force_left_eV_per_angstrom": 0.164, "dopants": {"Dy": {"effective_coordination_number": 4.72, "oxygen_bond_angstrom": 2.228, "share_of_its_oxygens_on_Si": 0.29, "share_of_its_oxygens_on_Hf": 0.62}, "Gd": {"effective_coordination_number": 5.15, "oxygen_bond_angstrom": 2.269, "share_of_its_oxygens_on_Si": 0.5, "share_of_its_oxygens_on_Hf": 0.42}}, "Si_O_Si_bridges": 44, "oxygens_on_one_Si": 8, "O_O_bonds": 0}, "structure_from_the_learned_potentials": {"cell_angstrom": [10.5, 10.5, 29.0], "elements": "Si Si O O Si O O Si O Si Si Si O O O O Si Si O O O O Si O O O O O Si O Si O O O O O Si O Si O Si O O O O O O O O O Si O Si Si Si Si O Si O O O O O Si Si O O O O O O Si O O O O O O Hf O O O O O Hf O O Hf O Hf O O Hf O O O Hf Hf O Hf Hf O O Hf O O O O Hf Hf O Hf Hf Hf O O O O Hf O O O O O O O Hf O Hf Hf O O Hf O O O O Hf Hf Hf O Hf O O O O Gd O Gd O Dy O Dy O O O Dy O Dy O Dy Dy O O", "tags": "10011110111001011101001010100101101010011100011111101000111000010011101011221221211222222111112112122221121222212121111222111111212221212121112211111111111111111111", "positions_angstrom": [[5.694, 3.699, 13.567], [10.06, 7.42, 6.142], [2.42, 7.739, 7.28], [3.558, 8.044, 9.601], [10.193, 1.789, 13.195], [0.73, 3.495, 9.36], [6.378, 3.65, 10.35], [6.4, 3.985, 6.688], [5.036, 10.166, 9.898], [0.379, 9.596, 14.074], [7.239, 0.898, 12.564], [7.18, 6.887, 5.835], [9.618, 8.591, 7.193], [0.299, 7.471, 16.973], [2.889, 2.609, 8.204], [0.748, 9.502, 9.878], [10.223, 3.474, 10.618], [7.633, 4.17, 9.478], [6.654, 5.325, 5.745], [8.79, 3.13, 9.943], [2.307, 5.9, 5.484], [6.117, 7.909, 5.105], [4.889, 3.392, 10.918], [0.992, 3.598, 6.678], [3.985, 4.206, 9.883], [8.722, 7.001, 5.276], [9.96, 7.42, 10.569], [6.251, 1.048, 8.252], [8.091, 9.01, 7.558], [4.572, 1.824, 11.2], [3.432, 8.661, 8.13], [2.441, 0.909, 10.243], [0.205, 2.454, 11.775], [0.709, 1.144, 8.125], [0.73, 0.721, 13.834], [4.889, 4.062, 7.257], [8.978, 6.256, 11.041], [2.571, 5.163, 7.958], [4.986, 8.916, 5.73], [0.08, 9.113, 12.514], [1.59, 0.143, 9.093], [9.836, 2.986, 14.234], [0.806, 8.001, 5.237], [0.138, 6.085, 6.902], [6.625, 2.439, 6.107], [6.718, 10.06, 13.34], [7.102, 0.784, 10.935], [4.585, 7.456, 14.948], [6.393, 5.17, 13.836], [8.06, 5.69, 9.844], [3.457, 8.132, 11.216], [2.778, 10.134, 8.123], [0.565, 8.46, 11.138], [1.266, 2.675, 8.013], [3.678, 4.028, 8.324], [6.469, 0.862, 6.627], [4.623, 7.284, 11.88], [3.886, 0.419, 10.791], [6.681, 2.432, 13.132], [7.447, 4.266, 7.887], [7.717, 10.283, 6.571], [4.834, 8.659, 7.336], [3.55, 8.438, 5.043], [6.557, 0.117, 9.557], [1.484, 5.181, 6.733], [7.299, 7.582, 7.321], [9.912, 4.898, 11.477], [7.642, 9.493, 9.064], [8.814, 1.024, 12.859], [5.354, 0.035, 5.702], [2.515, 0.73, 16.506], [2.321, 7.546, 5.665], [3.036, 2.754, 18.152], [0.174, 4.904, 16.601], [3.741, 4.378, 23.906], [6.187, 7.872, 23.954], [7.896, 0.774, 20.244], [6.506, 6.12, 22.142], [7.623, 0.872, 22.421], [10.472, 10.417, 18.733], [3.786, 6.117, 21.945], [1.649, 8.747, 14.709], [2.674, 7.818, 20.341], [9.04, 9.62, 21.945], [7.624, 4.371, 22.428], [8.994, 7.872, 23.902], [3.74, 0.873, 23.897], [2.375, 7.869, 22.423], [6.182, 0.867, 23.946], [9.024, 6.461, 16.384], [4.979, 8.896, 17.853], [7.899, 1.243, 16.568], [9.03, 9.641, 19.812], [8.141, 2.952, 18.418], [8.988, 0.874, 23.898], [2.494, 9.346, 18.263], [1.33, 7.69, 18.721], [10.288, 6.12, 23.53], [0.557, 2.63, 17.903], [2.375, 4.371, 22.428], [5.04, 9.618, 23.525], [6.505, 2.622, 22.139], [1.26, 9.62, 22.143], [6.83, 4.415, 18.741], [8.093, 4.718, 15.886], [6.186, 4.367, 23.957], [8.128, 6.131, 18.26], [9.034, 2.625, 21.945], [5.037, 6.118, 23.533], [2.372, 0.872, 22.426], [3.785, 2.628, 21.947], [9.267, 6.194, 19.958], [7.626, 7.87, 22.427], [4.129, 2.616, 19.826], [1.256, 6.119, 22.136], [9.531, 9.479, 14.937], [5.268, 4.347, 20.068], [7.834, 7.86, 20.189], [1.652, 4.426, 17.924], [8.992, 4.378, 23.903], [3.788, 9.618, 21.941], [1.255, 2.62, 22.136], [2.651, 0.902, 20.119], [5.218, 7.758, 20.014], [2.718, 4.341, 20.182], [0.457, 5.618, 19.147], [1.614, 0.947, 18.298], [5.532, 5.948, 18.011], [10.287, 9.619, 23.532], [4.032, 6.041, 19.855], [0.937, 7.868, 23.953], [0.931, 0.872, 23.955], [5.037, 2.62, 23.532], [5.626, 2.768, 18.076], [0.935, 4.368, 23.953], [7.9, 4.686, 20.365], [3.744, 7.871, 23.896], [4.038, 9.464, 19.684], [10.286, 2.621, 23.53], [6.577, 7.826, 18.403], [5.165, 0.726, 19.49], [7.053, 1.223, 18.445], [6.511, 9.619, 22.134], [9.034, 6.122, 21.945], [1.93, 7.634, 11.509], [3.537, 9.693, 11.812], [7.516, 9.9, 15.595], [4.661, 4.028, 12.372], [8.663, 4.818, 13.695], [10.332, 7.99, 19.993], [1.382, 6.521, 15.278], [2.786, 6.302, 18.255], [4.262, 2.015, 16.381], [9.864, 6.369, 14.523], [7.643, 9.626, 18.219], [5.248, 0.209, 15.851], [3.635, 9.312, 16.085], [7.369, 7.687, 16.257], [4.867, 5.582, 15.909], [2.789, 4.943, 16.115], [9.356, 2.95, 16.553], [6.108, 7.511, 13.254], [4.934, 3.458, 14.95], [8.057, 6.601, 12.312]]}, "structure_after_r2SCAN": {"cell_angstrom": [10.5, 10.5, 29.0], "elements": "Si Si O O Si O O Si O Si Si Si O O O O Si Si O O O O Si O O O O O Si O Si O O O O O Si O Si O Si O O O O O O O O O Si O Si Si Si Si O Si O O O O O Si Si O O O O O O Si O O O O O O Hf O O O O O Hf O O Hf O Hf O O Hf O O O Hf Hf O Hf Hf O O Hf O O O O Hf Hf O Hf Hf Hf O O O O Hf O O O O O O O Hf O Hf Hf O O Hf O O O O Hf Hf Hf O Hf O O O O Gd O Gd O Dy O Dy O O O Dy O Dy O Dy Dy O O", "tags": "10011110111001011101001010100101101010011100011111101000111000010011101011221221211222222111112112122221121222212121111222111111212221212121112211111111111111111111", "positions_angstrom": [[5.931, 3.719, 13.568], [10.06, 7.42, 6.142], [2.42, 7.739, 7.28], [3.636, 8.07, 9.595], [10.313, 1.765, 13.149], [0.75, 3.51, 9.337], [6.386, 3.674, 10.335], [6.4, 3.985, 6.688], [5.126, 10.217, 9.979], [0.825, 9.624, 13.969], [7.36, 0.862, 12.529], [7.18, 6.887, 5.835], [9.618, 8.591, 7.193], [1.304, 7.554, 16.726], [2.889, 2.609, 8.204], [0.825, 9.487, 9.858], [10.222, 3.452, 10.568], [7.635, 4.201, 9.477], [6.654, 5.325, 5.745], [8.795, 3.15, 9.879], [2.307, 5.9, 5.484], [6.117, 7.909, 5.105], [4.917, 3.443, 10.96], [0.992, 3.598, 6.678], [3.99, 4.208, 9.893], [8.722, 7.001, 5.276], [10.096, 7.394, 10.504], [6.251, 1.048, 8.252], [8.091, 9.01, 7.558], [4.584, 1.877, 11.228], [3.432, 8.661, 8.13], [2.478, 0.948, 10.226], [0.142, 2.338, 11.651], [0.709, 1.144, 8.125], [0.952, 0.773, 13.717], [4.889, 4.062, 7.257], [9.086, 6.266, 11.001], [2.571, 5.163, 7.958], [4.986, 8.916, 5.73], [0.271, 9.141, 12.475], [1.614, 0.166, 9.098], [10.097, 3.038, 14.122], [0.806, 8.001, 5.237], [0.138, 6.085, 6.902], [6.625, 2.439, 6.107], [6.9, 9.905, 13.102], [7.28, 0.858, 10.885], [5.036, 7.488, 14.931], [6.75, 5.12, 13.763], [8.078, 5.717, 9.864], [3.552, 8.159, 11.217], [2.778, 10.134, 8.123], [0.686, 8.433, 11.105], [1.266, 2.675, 8.013], [3.678, 4.028, 8.324], [6.469, 0.862, 6.627], [4.736, 7.361, 11.9], [3.92, 0.47, 10.804], [6.745, 2.343, 13.085], [7.447, 4.266, 7.887], [7.717, 10.283, 6.571], [4.834, 8.659, 7.336], [3.55, 8.438, 5.043], [6.629, 0.158, 9.571], [1.484, 5.181, 6.733], [7.299, 7.582, 7.321], [9.992, 4.882, 11.408], [7.673, 9.503, 9.062], [8.901, 0.944, 13.071], [5.354, 0.035, 5.702], [3.413, 0.911, 16.439], [2.321, 7.546, 5.665], [3.901, 3.051, 17.991], [0.744, 5.05, 16.472], [4.784, 4.6, 23.746], [7.229, 8.094, 23.793], [8.849, 0.968, 20.149], [7.549, 6.342, 21.981], [8.666, 1.095, 22.261], [11.304, 10.796, 18.594], [4.828, 6.339, 21.785], [2.229, 8.904, 14.402], [3.634, 7.953, 20.139], [10.083, 9.842, 21.784], [8.666, 4.594, 22.267], [10.037, 8.095, 23.742], [4.783, 1.095, 23.736], [3.418, 8.092, 22.263], [7.224, 1.09, 23.786], [9.838, 6.721, 16.252], [5.821, 9.102, 17.702], [8.39, 1.469, 16.44], [9.981, 9.858, 19.67], [9.052, 3.122, 18.332], [10.031, 1.097, 23.738], [3.308, 9.535, 18.16], [2.328, 7.759, 18.511], [11.331, 6.342, 23.37], [1.425, 2.8, 17.568], [3.418, 4.594, 22.267], [6.082, 9.84, 23.365], [7.548, 2.845, 21.979], [2.303, 9.843, 21.983], [7.804, 4.665, 18.589], [8.691, 4.977, 15.945], [7.228, 4.59, 23.797], [9.079, 6.433, 18.154], [10.076, 2.848, 21.785], [6.08, 6.341, 23.373], [3.414, 1.094, 22.265], [4.827, 2.85, 21.786], [10.236, 6.439, 19.811], [8.669, 8.092, 22.266], [5.023, 2.947, 19.67], [2.298, 6.342, 21.976], [10.14, 9.358, 15.014], [6.276, 4.592, 19.96], [8.823, 8.08, 20.077], [2.371, 4.607, 17.59], [10.035, 4.6, 23.743], [4.83, 9.84, 21.78], [2.297, 2.843, 21.976], [3.606, 1.142, 19.962], [6.159, 8.03, 19.892], [3.752, 4.575, 20.116], [1.436, 5.821, 18.972], [2.5, 1.194, 18.184], [6.462, 6.188, 17.969], [11.33, 9.842, 23.372], [5.036, 6.243, 19.71], [1.979, 8.09, 23.793], [1.974, 1.094, 23.794], [6.08, 2.843, 23.372], [6.535, 3.049, 18.029], [1.978, 4.59, 23.793], [8.917, 4.918, 20.187], [4.787, 8.093, 23.735], [4.926, 9.668, 19.513], [11.328, 2.843, 23.37], [7.476, 8.058, 18.299], [6.042, 0.93, 19.194], [7.933, 1.432, 18.426], [7.554, 9.841, 21.973], [10.077, 6.345, 21.784], [2.042, 7.591, 11.49], [3.539, 9.726, 11.778], [8.099, 10.028, 15.502], [4.805, 4.064, 12.437], [9.004, 4.968, 13.745], [11.302, 8.231, 19.664], [2.075, 6.705, 14.836], [3.84, 6.374, 18.002], [5.299, 1.982, 16.433], [10.471, 6.468, 14.339], [8.538, 9.854, 18.117], [5.9, 0.164, 15.498], [4.288, 9.424, 15.992], [8.097, 7.863, 16.225], [5.354, 5.712, 16.052], [3.272, 5.181, 15.835], [10.068, 3.122, 16.434], [6.355, 7.653, 13.146], [5.318, 3.555, 15.041], [8.28, 6.705, 12.31]]}, "notes_on_the_results": {"known_limit": "Where our DFT code holds a lanthanide's 4f shell in the core, it uses pslibrary's PAW files with an added f projector. That projector was set by agreement with VASP, so a repeat in VASP isn't wholly independent. "}, "run_times": ["melt and quench of 2 cells with the learned potential PET-MAD, 64 runs (164 atoms): 3,601 to 6,739 s each on 4 vCPUs (AMD EPYC).", "r²SCAN relaxation in VASP, 128 runs (164 atoms): 1,107 to 6,938 s each on 16 vCPUs (AMD EPYC, Intel Xeon).", "HSE06 single point in VASP, 4 runs (164 atoms): 1,391 to 2,169 s each on 16 vCPUs (AMD EPYC, Intel Xeon)."]}